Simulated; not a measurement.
{"formula": "Ba2Al3", "space_group": "Immm", "property": "Bader charges", "method": {"name": "r²SCAN, with Bader's analysis of the density", "program": "our DFT code", "known_error": "In our tests on over 100 crystals, our DFT code's and VASP's mean charges of an element differed by 0.01 e in the median, and by about 0.3 e at most, in perchlorates, where our DFT code's match a calculation with all the electrons."}, "notes": ["A Bader charge is not an oxidation state: in a salt it's usually smaller, and in an alloy it also counts how the atoms share the space.", "Our own script averages the atoms' charges, and gives any maximum of the density on a bond between two like atoms of a non-metal or metalloid to those atoms.", "Electrons between the atoms, as in an electride, count as an atom's unless the density has a maximum there."], "caution": "The crystal's structure or ground state is in some doubt; see the notes after the results.", "structure": {"cell": {"a": 4.592, "b": 5.829, "c": 11.22}, "sites": [["Ba", "4i", 0, 0, 0.296], ["Al", "2b", 0, 0.5, 0.5], ["Al", "4g", 0, 0.257, 0]], "relaxed_in": "r²SCAN", "starting_structure": "a calculated one from the Open Quantum Materials Database"}, "values": {"mean_charges_e": {"Ba": 1.0, "Al": -0.67}, "mean_basin_volumes_Å3": {"Ba": 30.7, "Al": 29.6}}, "ground_state": {"method": "r²SCAN", "program": "our DFT code", "energy_above_hull_meV_per_atom": 97, "magnetic_order": "none"}, "notes_on_the_results": {"notes": ["The remaining notes are on the crystal's structure and ground state.", "Another structure of this formula, one from Alexandria in space group C2/c, lies 34 meV per atom below the crystal."]}, "run_times": {"this_property": ["Our DFT code, r²SCAN single point with Bader charges (5 atoms, 648 k-points): 27 s on 4 vCPUs (Intel Xeon)."]}}